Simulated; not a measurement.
{"formula": "Ba3TiO5", "space_group": "I4/mcm", "property": "large polarons", "method": {"name": "r²SCAN, by Fröhlich's model and Feynman's solution of it, from the band masses, the Born charges and the vibrations at Γ", "program": "dft", "known_error": "In our tests on six simple semiconductors and halides, the electrons' coupling lay within 20% of the value that follows from measurements in five (listed by Devreese, arXiv:cond-mat/0004497) and was half of it in CuCl (whose measured phonon we took from memory), and holes, edges of d or f bands and compounds of Pb, Bi or Po weren't tested."}, "notes": ["The remaining notes are on the crystal's structure and ground state.", "In a wide-gap oxide of Ti, V, Nb, Ta, Mo or W, the gap in r²SCAN is typically 0 to 15% below the measured edge of absorption, by our tests."], "caution": "Some of these results are doubtful; see the notes after them.", "structure": {"cell": {"a": 7.31, "c": 11.894}, "sites": [["Ba", "4a", 0, 0, 0.25], ["Ba", "8h", 0.1799, 0.6799, 0], ["Ti", "4b", 0, 0.5, 0.25], ["O", "4c", 0, 0, 0], ["O", "16l", 0.1391, 0.6391, 0.3427]], "relaxed_in": "r²SCAN", "starting_structure": "a calculated one from the Materials Project"}, "values": {"electron_frohlich_coupling": null, "electron_polaron_binding_meV": null, "electron_polaron_mass_m_e": null, "hole_frohlich_coupling": null, "hole_polaron_binding_meV": null, "hole_polaron_mass_m_e": null, "mean_longitudinal_polar_phonon_meV": null}, "ground_state": {"method": "r²SCAN", "program": "dft", "energy_above_hull_meV_per_atom": 0, "magnetic_order": "none"}, "notes_on_the_results": {"notes": ["A vibration at Γ is imaginary, at 62i cm⁻¹, so the crystal would distort. That vibration's kinetic energy is 53% Ba and 46% O. The model can't be solved with that vibration. ε∞, which doesn't depend on the vibrations, is 3.90."]}, "run_times": {"this_property": ["r²SCAN DFPT Γ-point phonons, permittivity and Born charges with their ground state (18 atoms, 32 k-points, 64-point k-mesh for the field's response in a reduced basis): 2.9 min on 16 vCPUs (AMD EPYC).", "r²SCAN single point with band energies, 2 runs (18 atoms, 32 k-points, bands at 49 k-points): 5 s each on 16 vCPUs (AMD EPYC).", "r²SCAN single point with band energies, 5 runs (18 atoms, 32 k-points): from 5 s (bands at 5 k-points) to 25 s (bands at 17 k-points) on 4 vCPUs, summing to 75 s.", "Together these used 54 vCPU-minutes."]}}